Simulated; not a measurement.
{"formula": "Ti2I5Br", "space_group": "Amm2", "property": "band gap", "method": {"name": "HSE06, without phonons or spin–orbit coupling, but for the values that name the coupling", "program": "dft", "known_error": "In our tests on 44 magnetic insulators of 3d metals, HSE06 missed the measured gap, mostly an edge of absorption, by 0.7 eV on average, and was usually too wide."}, "notes": ["Whether the gap is direct is judged in the zone of the magnetic cell, which is twice as large as the crystal's primitive cell and folds its bands.", "HSE06 can hold up moments and open a false gap in a compound that is really a metal, as many with one d electron or a mixed valence are.", "That is with the moments along c, and is only an estimate, since a magnet's band edges may be other states in the two methods.", "The remaining notes are on the crystal's structure and ground state.", "r²SCAN+U+rVV10 can choose the wrong magnetic order, or give one to a crystal that really has none.", "A U can give moments to a compound with one d electron that really has none, as it does the metal SrVO₃, and VO₂, whose ions really pair."], "values": {"band_gap_eV": 2.07, "gap_type": "direct", "least_direct_gap_eV": 2.07, "band_gap_with_spin_orbit_eV": 2.05, "sizes_of_the_largest_moments_within_atomic_spheres_μB": {"Ti": 0.83}}, "structure": {"cell": {"a": 6.628, "b": 12.375, "c": 7.025}, "sites": [["Ti", "4c", 0.2586, 0, 0], ["I", "2a", 0, 0, 0.3177], ["I", "4d", 0, 0.1556, 0.833], ["I", "4e", 0.5, 0.1605, 0.1672], ["Br", "2b", 0.5, 0, 0.7091]], "relaxed_in": "r²SCAN+U+rVV10 (U = 1.4 eV on Ti)", "starting_structure": "a calculated one from the Open Quantum Materials Database"}, "ground_state": {"method": "r²SCAN+U+rVV10", "program": "dft", "energy_above_hull_meV_per_atom": 26, "band_gap_eV": 1.35, "band_gap_with_spin_orbit_eV": 1.33, "magnetic_order": "antiferromagnetic"}, "notes_on_the_results": {"notes": ["The gap with spin–orbit coupling is HSE06's, less the 0.02 eV that the coupling takes from the gap in r²SCAN+U+rVV10 on this structure."]}, "run_times": {"this_property": ["HSE06 single point with band energies (16 atoms, 18 k-points, bands at 8 k-points, spin-polarised): 3.1 min on 32 vCPUs (Intel Xeon)."]}}